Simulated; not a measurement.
{"formula": "YScPt4Ga2", "space_group": "P-6m2", "property": "Bader charges", "method": {"name": "r²SCAN, with Bader's analysis of the density", "program": "our DFT code", "known_error": "In our tests on over 100 crystals, our DFT code's and VASP's mean charges of an element differed by 0.01 e in the median, and by about 0.3 e at most, in perchlorates, where our DFT code's match a calculation with all the electrons."}, "notes": ["Sites are numbered by element in the order of the structure's list, and are given only where an element's atoms differ by 0.05 e or more.", "A Bader charge is not an oxidation state: in a salt it's usually smaller, and in an alloy it also counts how the atoms share the space.", "Our own script averages the atoms' charges, and gives any maximum of the density on a bond between two like atoms of a non-metal or metalloid to those atoms.", "Electrons between the atoms, as in an electride, count as an atom's unless the density has a maximum there.", "The values leave out spin–orbit coupling."], "structure": {"cell": {"a": 4.305, "c": 8.908}, "sites": [["Y", "1a", 0, 0, 0], ["Sc", "1d", "1/3", "2/3", 0.5], ["Pt", "2g", 0, 0, 0.3442], ["Pt", "2h", "1/3", "2/3", 0.1739], ["Ga", "2i", "2/3", "1/3", 0.2567]], "relaxed_in": "r²SCAN", "starting_structure": "a calculated one from the Open Quantum Materials Database"}, "values": {"mean_charges_e": {"Y": 1.82, "Sc": 1.73, "Pt": -1.19, "Ga": 0.61}, "charges_of_unlike_sites_e": {"Pt1": -1.16, "Pt2": -1.23}, "mean_basin_volumes_Å3": {"Y": 14.1, "Sc": 10.5, "Pt": 22.7, "Ga": 13.7}}, "ground_state": {"method": "r²SCAN", "program": "our DFT code", "energy_above_hull_meV_per_atom": 20, "magnetic_order": "none"}, "run_times": {"this_property": ["Our DFT code, r²SCAN single point with Bader charges (8 atoms, 864 k-points): 36 s on 4 vCPUs (AMD EPYC)."]}}